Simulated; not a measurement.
{"formula": "TiSi2", "space_group": "Fddd", "property": "relaxed structure and ground state", "method": {"name": "rVV10", "program": "VASP 6.6.1", "in_general": "The crystal is relaxed with density functional theory in VASP, a plane-wave PAW code, using rVV10, a nonlocal van der Waals functional, with spin. DFT starts from a learned potential's guess (PET-MAD or PET-OMat) where that lies near the starting structure, and from the starting structure too where the guess goes far. A few collinear magnetic orders are tried wherever a moment survives, and the relaxation keeps the starting symmetry unless such an order lowers it. All this is at 0 K, for perfectly ordered crystals, without zero-point energy, spin–orbit coupling or a Hubbard U. VASP gives the energies, forces and stresses, and our own optimiser moves the atoms and the cell, with the stress corrected for the finite cutoff."}, "values": {"volume_Å3_per_atom": 14.28, "density_g_per_cm3": 4.03, "formation_energy_eV_per_atom": -0.425, "band_gap_eV": 0.0, "magnetic_order": "none"}, "structure": {"origin_choice": 2, "cell": {"a": 4.818, "b": 8.296, "c": 8.578}, "sites": [["Ti", "8a", 0.125, 0.125, 0.125], ["Si", "16f", 0.125, 0.462, 0.125]], "relaxed_in": "rVV10", "starting_structure": "a measured one from the Crystallography Open Database", "before_relaxation": {"space_group": "Fddd", "origin_choice": 2, "cell": {"a": 4.8, "b": 8.268, "c": 8.552}, "sites": [["Ti", "8a", 0.125, 0.125, 0.125], ["Si", "16f", 0.125, 0.4617, 0.125]]}}, "measured": ["Measured at an unlisted temperature: a = 4.800 Å, b = 8.268 Å and c = 8.552 Å (Materials Research Society Symposia Proceedings 646 N4.3.1, 2001; COD 1532210). The relaxed volume is 1.0% larger. In the measured cell, the relaxed fractional coordinates put every atom within 0.01 Å of its measured place."], "notes_on_the_results": {"notes": ["Relaxed TiSi₂: space group Fddd, 6 atoms in the primitive cell, 14.28 Å³ per atom, 4.03 g/cm³", "Neighbours: Ti has 10 Si (4 at 2.56, 4 at 2.76 and 2 at 2.80 Å) and 4 Ti at 3.22 Å. Si has 5 Si (2 at 2.54, 1 at 2.70 and 2 at 2.81 Å) and 5 Ti (2 at 2.56, 2 at 2.76 and 1 at 2.80 Å).", "Formation energy: −0.425 eV per atom, from hcp Ti (space group P6_3/mmc) and Si (space group Fd-3m).", "Magnetism: no moments. No lower state came from starting with parallel spins.", "Band gap (rVV10): none, so it is a metal. The density of states at the Fermi level, averaged over about 0.1 eV, is 0.40 per eV per atom."]}, "run_times": {"this_calculation": ["VASP, rVV10 single point, 4 runs (6 atoms): from 36 s (256 k-points, light settings) to 51 s (256 k-points, spin-polarised, light settings) on 16 vCPUs (AMD EPYC), summing to 2.8 min.", "The learned potential PET-OMat, finite-difference Hessian to precondition DFT's relaxation, 2 runs (6 atoms): 9 to 10 s each on 4 vCPUs (AMD EPYC).", "VASP, rVV10 relaxation, 2 runs (6 atoms): 1.9 min (6×6×6 k-mesh, 4 steps) and 2.4 min (8×8×8 k-mesh, 3 steps) on 16 vCPUs (AMD EPYC).", "VASP, rVV10 single point with band energies (6 atoms, 8×8×8 k-mesh, bands at 223 k-points): 75 s on 16 vCPUs (Intel Xeon).", "Together these used 2.3 vCPU-hours."]}}